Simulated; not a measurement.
{"formula": "CaLaFeTiO6", "space_group": "Pc", "property": "band gap", "method": {"name": "HSE06, without phonons or spin–orbit coupling", "program": "dft", "known_error": "In our tests on 44 magnetic insulators of 3d metals, HSE06 missed the measured gap, mostly an edge of absorption, by 0.7 eV on average, and was usually too wide."}, "notes": ["Whether the gap is direct is judged in the zone of the magnetic cell, which is twice as large as the crystal's primitive cell and folds its bands.", "Excitations within a partly filled d shell can absorb light far below this gap.", "The remaining notes are on the crystal's structure and ground state.", "r²SCAN+U can choose the wrong magnetic order, or give one to a crystal that really has none."], "structure": {"cell": {"a": 5.474, "b": 5.533, "c": 9.497, "beta": 125.18}, "sites": [["Ca", "2a", 0, 0.2071, 0], ["La", "2a", 0.4849, 0.2808, 0.5007], ["Fe", "2a", 0.7397, 0.2508, 0.2497], ["Ti", "2a", 0.2419, 0.2497, 0.7516], ["O", "2a", 0.0672, 0.0318, 0.2889], ["O", "2a", 0.4032, 0.4649, 0.2071], ["O", "2a", 0.4827, 0.0372, 0.7122], ["O", "2a", 0.5682, 0.2658, 0.9963], ["O", "2a", 0.9227, 0.2293, 0.5038], ["O", "2a", 0.9966, 0.456, 0.7921]], "relaxed_in": "r²SCAN+U (U = 2.5 eV on Fe and 1.4 eV on Ti)", "starting_structure": "a calculated one from the Materials Project"}, "values": {"band_gap_eV": 3.47, "gap_type": "indirect", "least_direct_gap_eV": 3.53, "sizes_of_the_largest_moments_within_atomic_spheres_μB": {"Fe": 4.03}}, "ground_state": {"method": "r²SCAN+U", "program": "dft", "energy_above_hull_meV_per_atom": 13, "band_gap_eV": 2.54, "magnetic_order": "antiferromagnetic"}, "run_times": {"this_property": ["HSE06 single point with band energies (40 atoms, 16 k-points, bands at 2 k-points, spin-polarised): 1.9 min on 32 vCPUs (AMD EPYC)."]}}